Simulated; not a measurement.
{"formula": "NbPd5As", "space_group": "P4/mmm", "property": "magnetic moments under pressure", "method": {"name": "r²SCAN, from cells of slightly less and more volume with the shape and atoms relaxed, at 0 K", "program": "dft", "known_error": "In our tests of r²SCAN on three strongly magnetic metals, the net moment's fall with pressure was within 12% of the measured one in two of them, but three times too small in YFe₂, and in 29 crystals whose d ln m/d ln V was 1 or more, another meta-GGA found no magnetic order in half, and typically differed by a factor of two in the rest."}, "caution": "The crystal's structure or ground state is in some doubt; see the notes after the results.", "values": {"log_moment_slope_with_log_volume": 4.27, "hydrostatic_bulk_modulus_GPa": 172}, "structure": {"cell": {"a": 3.973, "c": 7.091}, "sites": [["Nb", "1a", 0, 0, 0], ["Pd", "1c", 0.5, 0.5, 0], ["Pd", "4i", 0, 0.5, 0.2761], ["As", "1d", 0.5, 0.5, 0.5]], "relaxed_in": "r²SCAN", "starting_structure": "a calculated one from the Alexandria database"}, "ground_state": {"method": "r²SCAN", "program": "dft", "energy_above_hull_meV_per_atom": 55, "magnetic_order": "ferromagnetic", "kind_of_order_is_decided_in_this_method": false}, "notes_on_the_results": {"notes": ["With 2% less and more volume (steps of 0.02 in ln V), and the shape and atoms relaxed, in the same magnetic order, the pressure changes by +3.63 and −3.26 GPa, which is a bulk modulus of 172 GPa. Each 1% of volume changes a by 0.29% and c by 0.41%.", "The integral of the spin density's size, which is 0.08 μB per atom, changes by −10.02% when squeezed and by +7.06% when stretched, so d ln m/d ln V is 4.27. The net moment changes by −0.051 and +0.035 μB per formula unit.", "The remaining notes are on the crystal's structure and ground state.", "The magnetic order is undecided, since the lowest states are too close to rank with confidence. DFT often gives a metal weak moments that the real one lacks, so this one's may not be real."]}, "run_times": {"this_property": ["r²SCAN relaxation in a fixed cell, 7 runs (7 atoms, 810 k-points, spin-polarised): from 8 s (1 step) to 35 s (3 steps) on 16 vCPUs, summing to 2.1 min."]}}